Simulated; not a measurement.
{"formula": "Sr2RhPdAl6", "space_group": "R-3m", "property": "plasma frequency and Fermi velocity", "method": {"name": "r²SCAN", "program": "The DFT code and BoltzTraP2 26.3.1", "known_error": "In our tests on 28 metals, its plasma frequencies missed the measured ones by 13% in the median and were mostly too high, most of all in the magnets Fe and FeSn, at 1.7 and 2.6 times the measured."}, "notes": ["BoltzTraP2 interpolated the bands from 288 irreducible k-points. The sums over the Fermi surface are at 300 K, without spin–orbit coupling. The plasma frequency is Drude's, unscreened. All electrons are taken to have one mean free path λ, which isn't calculated. Correlations that make electrons heavier are left out."], "structure": {"cell": {"a": 6.59, "c": 17.18}, "sites": [["Sr", "6c", 0, 0, 0.2051], ["Rh", "3a", 0, 0, 0], ["Pd", "3b", 0, 0, 0.5], ["Al", "18h", 0.1362, 0.8638, 0.6159]], "relaxed_in": "r²SCAN", "starting_structure": "a calculated one from the Alexandria database"}, "values": {"plasma_frequency_eV": 2.61, "rms_fermi_velocity_1e5_m_per_s": 3.77, "resistivity_times_mean_free_path_1e-16_ohm_m2": 29.0, "lowest_plasma_frequency_eV": 2.51, "highest_plasma_frequency_eV": 2.79, "resistivity_times_mean_free_path_along_best_axis_1e-16_ohm_m2": 25.8, "resistivity_times_mean_free_path_along_worst_axis_1e-16_ohm_m2": 30.9}, "ground_state": {"method": "r²SCAN", "program": "dft", "energy_above_hull_meV_per_atom": 60, "magnetic_order": "none"}, "notes_on_the_results": {"notes": ["The plasma frequency is 2.51 eV in the ab plane and 2.79 along c, with a root mean square of 2.61. On their own k-mesh, these sums have 0.40 states per eV and atom at the Fermi level.", "The resistivity times λ is 30.9 × 10⁻¹⁶ Ω m² in the ab plane and 25.8 along c, with a harmonic mean of 29.0."]}, "run_times": {"this_property": ["r²SCAN single point with band energies (10 atoms, 6×6×6 k-mesh, bands at 44 k-points): 16 s on 4 vCPUs (AMD EPYC).", "r²SCAN single point with band energies, 4 runs (10 atoms, 6×6×6 k-mesh): from 8 s (bands at 288 k-points) to 12 s (bands at 320 k-points) on 16 vCPUs (AMD EPYC), summing to 40 s.", "BoltzTraP2, band interpolation and Boltzmann transport, 3 runs (10 atoms, 4 bands): from 3 s (44 irreducible k-points) to 4 s (288 irreducible k-points) on 4 vCPUs (AMD EPYC), summing to 10 s.", "Together these used 12 vCPU-minutes."]}}